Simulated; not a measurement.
{"formula": "BaYCoMnO5", "space_group": "Pm", "property": "surface energy and work function", "of": {"face": "(0 1 0)", "terminations": ["CoMnO3, with BaYO2 at 1.93 Å beneath it as cut", "BaYO2, with CoMnO3 at 1.93 Å beneath it as cut"]}, "method": {"name": "r²SCAN on a slab", "program": "dft", "known_error": "In our r²SCAN tests on four faces of Fe and Ni, work functions were 0.25 to 1.0 eV too low, and Fe's mean surface energy matched measurement; other magnets' are untested."}, "notes": ["The slab was started in the crystal's magnetic order, and no other was tried at the face.", "The surface stress is rough: in our test on one face of a metal, it went from 0.8 to 1.9 N/m with the mesh and the thickness.", "The moments are sizes, for each element's outermost atoms, however deep those lie. Each is within a sphere whose radius is about 0.4 of its atom's shortest bond, so a change in that bond at the face changes the value by that alone.", "The cut breaks 13.6 Ba–O (2.72 to 3.10 Å), 6.8 Y–O (2.38 to 2.42 Å), 3.4 Co–O (1.97 Å) and 3.4 Mn–O (1.96 Å) bonds per nm², for the two new faces together.", "The slab's two sides differ, so its energy and stress are their means, and any pair of numbers is in the order of the terminations.", "In r²SCAN+U (U = 2.3 eV on Co and 1.7 eV on Mn) the crystal is a metal. Here it's relaxed and cut without the U, which our slabs keep only for closed shells, or for magnets with a clear gap. The slab's d or f electrons may still have settled in other orbitals than the crystal's, which isn't checked directly.", "The slab's atoms weren't shaken in DFT, so any distortion that orders the orbitals at the face may have been missed. In our tests with a U on six faces whose ions have a choice of orbitals, shaking lowered two surface energies, by 12 and 23%.", "The slab is bare and stoichiometric. A learned potential (PET-OMat) chose its cut and starting positions, from which r²SCAN relaxed it, with its middle held. A reconstruction may have been missed, and no other thickness was tried.", "The remaining notes are on the crystal's structure and ground state.", "Without a U, r²SCAN can turn an insulating oxide or halide with moments into a metal.", "r²SCAN can give a metal moments that are too large, or that the real one lacks, and can choose the wrong order.", "r²SCAN puts the magnetic metals Cr, Fe and Co too low in energy beside many of their compounds, so this crystal's energy above the hull may be too high."], "caution": "The crystal's structure or ground state is in some doubt; see the notes after the results.", "values": {"mean_surface_energy_J_per_m2": 1.24, "work_function_eV": [4.7, 1.65], "mean_tensile_surface_stress_averaged_over_directions_N_per_m": 2.6, "outer_atoms_move_out_from_slab_middle_A": [{"Co": -0.07, "Mn": 0.05, "O": -0.05}, {"Ba": -0.08, "Y": -0.15, "O": {"least": 0.05, "greatest": 0.19}}], "moment_within_spheres_of_topmost_atoms_μB": [{"Co": 2.54, "Mn": 3.54}, {"Co": 2.33, "Mn": 3.45}], "their_moment_within_spheres_in_the_crystal_μB": [{"Co": 2.17, "Mn": 3.39}, {"Co": 2.17, "Mn": 3.39}]}, "structure": {"cell": {"a": 3.906, "b": 3.865, "c": 7.52, "beta": 90.08}, "sites": [["Ba", "1a", 0, 0, 0], ["Y", "1a", 0.0063, 0, 0.4844], ["Co", "1b", 0.5018, 0.5, 0.2568], ["Mn", "1b", 0.5052, 0.5, 0.7246], ["O", "1a", 0.5053, 0, 0.6794], ["O", "1a", 0.5061, 0, 0.307], ["O", "1b", 0.0055, 0.5, 0.6771], ["O", "1b", 0.0108, 0.5, 0.2987], ["O", "1b", 0.5104, 0.5, 0.9878]], "relaxed_in": "r²SCAN", "starting_structure": "a calculated one from the Materials Project", "slab": {"atoms": 54, "thickness_A": 11.6, "surface_cell": {"a": 7.81, "b": 8.47, "gamma": 62.6}}}, "ground_state": {"method": "r²SCAN", "program": "dft", "energy_above_hull_meV_per_atom": 70, "magnetic_order": "ferrimagnetic", "kind_of_order_is_decided_in_this_method": false}, "notes_on_the_results": {"notes": ["The remaining notes are on the crystal's structure and ground state.", "The crystal's structure is within 0.1 Å of space group P4mm.", "The crystal's relaxation began in space group Pm with 18 atoms in the primitive cell, and ended within 0.03 Å of a smaller cell in that group.", "Another structure of this formula, one from the Materials Project in space group P4/nmm, lies 26 meV per atom below the crystal.", "The magnetic order is undecided, since the lowest states are too close to rank with confidence."]}, "run_times": {"this_property": ["The learned potential PET-OMat, first guess at the structure, which DFT may not use (18 atoms): 7 s on 4 vCPUs (Intel Xeon).", "The learned potential PET-OMat, screening and relaxations of candidate slabs, 4 runs: from 38 s (at most 96 atoms, 1 face) to 3.7 min (at most 96 atoms, 12 faces) on 16 vCPUs (AMD EPYC), summing to 7.3 min.", "r²SCAN relaxation in a fixed cell, 5 runs (spin-polarised, cell with vacuum): from 99 s (36 atoms, 50 k-points, 5 steps) to 13 min (54 atoms, 25 k-points, 7 steps) on 16 vCPUs, summing to 26 min.", "r²SCAN single point, 8 runs (spin-polarised): from 74 s (36 atoms, 98 k-points, cell with vacuum) to 8.1 min (54 atoms, 49 k-points, cell with vacuum) on 16 vCPUs, summing to 33 min.", "Together these used 18 vCPU-hours.", "These runs were for 5 cuts of its faces together."]}}